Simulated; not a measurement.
{"formula": "Tl2Hg3S4", "space_group": "C2/c", "property": "relaxed structure and ground state", "method": {"name": "revPBE+D3", "program": "dft", "in_general": "The crystal is relaxed with density functional theory in a plane-wave PAW code, using revPBE+D3, with spin. That is revPBE, a GGA functional, with the D3(BJ) correction for dispersion forces. DFT starts from a learned potential's guess (PET-MAD or PET-OMat) where that lies near the starting structure, and from the starting structure too where the guess goes far. A few collinear magnetic orders are tried wherever a moment survives, and the relaxation keeps the starting symmetry unless such an order lowers it. All this is at 0 K, for perfectly ordered crystals, without zero-point energy, spin–orbit coupling or a Hubbard U.", "caveats": ["Spin–orbit coupling, which is left out, may narrow this gap. In our tests on 202 insulators with thallium, pooled over methods from PBE and r²SCAN to hybrids and G₀W₀, it took 0.15 eV off the gap in the median, and up to 1.0."]}, "structure": {"cell": {"a": 11.432, "b": 6.773, "c": 12.917, "beta": 114.98}, "sites": [["Tl", "8f", 0.1719, 0.079, 0.0479], ["Hg", "4e", 0, 0.1275, 0.25], ["Hg", "8f", 0.0624, 0.3872, 0.6528], ["S", "8f", 0.0908, 0.3536, 0.4279], ["S", "8f", 0.1833, 0.1104, 0.7589]], "relaxed_in": "revPBE+D3", "starting_structure": "a measured one from the Crystallography Open Database", "before_relaxation": {"space_group": "C2/c", "cell": {"a": 11.493, "b": 6.695, "c": 12.937, "beta": 114.98}, "sites": [["Tl", "8f", 0.174, 0.0785, 0.0494], ["Hg", "4e", 0, 0.1252, 0.25], ["Hg", "8f", 0.0616, 0.3869, 0.6522], ["S", "8f", 0.0871, 0.3527, 0.4256], ["S", "8f", 0.1787, 0.1093, 0.7566]]}}, "values": {"volume_Å3_per_atom": 25.18, "density_g_per_cm3": 8.34, "formation_energy_eV_per_atom": -0.255, "band_gap_eV": 1.43, "least_direct_gap_eV": 1.62, "magnetic_order": "none"}, "measured": ["Measured at an unlisted temperature: a = 11.493 Å, b = 6.695 Å, c = 12.937 Å and β = 114.98° (Johnsen et al., Chemistry of Materials, 2011; COD 4000817). The relaxed volume is 0.5% larger. In the measured cell, the relaxed fractional coordinates put every atom within 0.05 Å of its measured place."], "notes_on_the_results": {"notes": ["Relaxed Tl₂Hg₃S₄: space group C2/c, 18 atoms in the primitive cell, 25.18 Å³ per atom, 8.34 g/cm³", "Neighbours: Tl has 4 S at 2.97 to 3.26 Å, 2 Tl at 3.46 and 3.74 Å and 1 Hg at 3.52 Å [TlS₄, all to one side, with angles of 70 to 158°; 1 more S at 3.66 Å]. Hg1 has 4 S (2 at 2.59 and 2 at 2.61 Å) [HgS₄ tetrahedron, angles 104 to 115°]. Hg2 has 4 S (2 at 2.39, 1 at 3.04 and 1 at 3.06 Å, the nearest two 166° apart), 1 Hg at 3.37 Å and 1 Tl at 3.52 Å [HgS₄, with angles of 86 to 166°]. S1 has 3 Hg (1 at 2.39, 1 at 2.59 and 1 at 3.06 Å, the nearest two 96° apart) and 2 Tl at 3.01 and 3.26 Å. S2 has 3 Hg (1 at 2.39, 1 at 2.61 and 1 at 3.04 Å, the nearest two 102° apart) and 2 Tl at 2.97 and 3.15 Å.", "Formation energy: −0.255 eV per atom, from hcp Tl (space group P6_3/mmc), bcc Hg (space group Im-3m; revPBE+D3 puts this form 12 meV per atom lower than α-Hg) and orthorhombic S₈ (space group Fddd).", "Magnetism: no moments survive from a start with parallel spins.", "Band gap (revPBE+D3): 1.43 eV, indirect, from a point near k = (0.73, 0.4, −0.23) to Γ. The least direct gap is 1.62 eV, at Γ. Spin–orbit coupling, which is left out, may narrow this gap. In our tests on 202 insulators with thallium, pooled over methods from PBE and r²SCAN to hybrids and G₀W₀, it took 0.15 eV off the gap in the median, and up to 1.0. Here k is in the reciprocal axes of the conventional cell."]}, "run_times": {"this_calculation": ["revPBE+D3 single point (18 atoms, 24 k-points, spin-polarised): 17 s on 4 vCPUs (AMD EPYC).", "revPBE+D3 relaxation (18 atoms, 24 k-points, 9 steps): 30 s on 4 vCPUs (AMD EPYC).", "revPBE+D3 relaxation (18 atoms, 96 k-points, 2 steps): 7 s on 16 vCPUs (AMD EPYC).", "revPBE+D3 single point with band energies, 4 runs (18 atoms, 24 k-points): from 7 s (bands at 17 k-points) to 13 s (bands at 40 k-points) on 4 vCPUs (AMD EPYC), summing to 39 s.", "s-dftd3, D3 dispersion energies at several volumes (18 atoms): 1 s on 4 vCPUs (AMD EPYC).", "Together these used 7.7 vCPU-minutes."]}}